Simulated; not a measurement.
{"formula": "VRuPd", "space_group": "Cmc2_1", "property": "relaxed structure and formation energy", "method": {"name": "r²SCAN", "program": "dft", "known_error": "On alloys and other crystals with few anions or none in our tests, it missed measured formation enthalpies by 0.05 eV per atom and volumes by 1.5% on average. Its competing phases and elements may have used any of our builds. Put on one zero, their energies agreed within 0.13 meV per atom in nine of ten, but about one magnetic run in fifty ended in another state."}, "notes": ["A learned potential took the relaxation's first steps, and DFT finished it. No distortion of lower symmetry was looked for, except any that an order of spins or orbitals brings, so the crystal may be unstable against one.", "The hull is built from a list of measured and predicted phases of these elements, in the same method. Most of those were relaxed by a learned potential and then loosely by DFT, which in a few left the potential's cell as it was.", "In our tests the cohesive energies of 22 transition metals missed by 0.4 eV per atom on average, and a compound carries its elements' errors in proportion.", "The states at the Fermi level are averaged over about 0.1 eV.", "The formation energy is relative to bcc V, hcp Ru and fcc Pd (ferromagnetic in r²SCAN, unlike the real metal; the moments lower that metal by about 10 meV per Pd atom).", "Our list of phases has no other structure of this formula, so none was compared."], "structure": {"cell": {"a": 2.931, "b": 12.881, "c": 4.415}, "sites": [["V", "4a", 0, 0.0856, 0], ["Ru", "4a", 0, 0.4311, 0.0025], ["Pd", "4a", 0, 0.2518, 0.6453]], "relaxed_in": "r²SCAN", "before_relaxation": {"source": "a calculated one from the Alexandria database", "space_group": "Cmc2_1", "cell": {"a": 2.942, "b": 13.043, "c": 4.454}, "sites": [["V", "4a", 0, 0.0853, 0], ["Ru", "4a", 0, 0.4303, 0.0066], ["Pd", "4a", 0, 0.252, 0.6498]]}}, "values": {"formation_energy_eV_per_atom": -0.214, "energy_above_hull_meV_per_atom": 78, "cohesive_energy_eV_per_atom": 5.24, "band_gap_eV": 0.0, "states_at_fermi_level_per_eV_per_atom": 0.66, "unenhanced_sommerfeld_coefficient_mJ_per_K2_per_mol_of_atoms": 1.57, "density_g_per_cm3": 10.3, "volume_Å3_per_atom": 13.89, "magnetic_order": "none", "dimensions_of_bonding": 3, "is_polar": true, "nearest_neighbours_Å": {"V–Ru": 2.47, "V–Pd": 2.64}, "neighbours": {"V": "6 Ru (2 at 2.47, 2 at 2.65 and 2 at 2.67 Å), 3 Pd (2 at 2.64 and 1 at 2.65 Å) and 4 V (2 at 2.93 and 2 at 3.12 Å)", "Ru": "6 V (2 at 2.47, 2 at 2.65 and 2 at 2.67 Å), 3 Pd (1 at 2.80 and 2 at 2.84 Å) and 4 Ru (2 at 2.83 and 2 at 2.93 Å)", "Pd": "3 V (2 at 2.64 and 1 at 2.65 Å), 6 Pd (4 at 2.65 and 2 at 2.93 Å) and 3 Ru (1 at 2.80 and 2 at 2.84 Å) [anticuboctahedron]"}, "lowest_mixture_of_other_formulas": [{"formula": "V3Ru5", "space_group": "Pbam", "share_of_atoms": 0.533, "formation_energy_eV_per_atom": -0.29, "structure_is_by_analogy": true}, {"formula": "VPd3", "space_group": "I4/mmm", "share_of_atoms": 0.267, "formation_energy_eV_per_atom": -0.278, "structure_is_from": "the Materials Project"}, {"formula": "VPd2", "space_group": "Immm", "share_of_atoms": 0.2, "formation_energy_eV_per_atom": -0.314, "structure_is_from": "the Materials Project"}], "energy_above_that_mixture_meV_per_atom": 78}, "notes_on_the_results": {"notes": ["No lower state came from starting with parallel or opposed spins."]}, "run_times": {"relaxation_and_ground_state": ["The learned potential PET-OMat, first guess at the structure, which DFT may not use (6 atoms): 8 s on 4 vCPUs (AMD EPYC).", "r²SCAN single point, 7 runs (6 atoms): from 10 s (135 k-points, spin-polarised) to 36 s (560 k-points, spin-polarised, light settings) on 4 vCPUs (AMD EPYC), summing to 2.6 min.", "r²SCAN single point, 4 runs (12 atoms, 280 k-points, spin-polarised, light settings): 17 to 28 s each on 16 vCPUs (AMD EPYC), summing to 86 s.", "r²SCAN relaxation (6 atoms, 450 k-points, 6 steps): 22 s on 4 vCPUs (AMD EPYC).", "r²SCAN relaxation (6 atoms, 1,120 k-points, 4 steps): 17 s on 16 vCPUs (AMD EPYC).", "r²SCAN single point with band energies (6 atoms, 560 k-points, bands at 451 k-points): 11 s on 16 vCPUs (AMD EPYC).", "Together these used 43 vCPU-minutes."]}}